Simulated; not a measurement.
{"formula": "VCrGa", "space_group": "I4mm", "property": "band gap", "method": {"name": "HSE06, without phonons or spin–orbit coupling", "program": "dft", "known_error": "In our tests on 44 magnetic insulators of 3d metals, HSE06 missed the measured gap, mostly an edge of absorption, by 0.7 eV on average, and was usually too wide."}, "notes": ["The least direct gap is taken within one spin.", "HSE06's band edges were sought on its k-mesh, at points where the ground state's bands lie at or near their edges, and where its own levels pointed to a narrower gap. So a place that symmetry doesn't fix is usually taken from those bands, and is only rough.", "HSE06 can open a false gap in a magnetic chalcogenide, pnictide or intermetallic compound of V, Cr, Fe, Co or Ni that is really a metal, or make a real gap far too wide: in one of our tests three times the measured one.", "Coordinates of k are in the reciprocal axes of the conventional cell.", "The remaining notes are on the crystal's structure and ground state.", "r²SCAN can choose the wrong magnetic order, or give one to a crystal that really has none."], "caution": "The crystal's structure or ground state is in some doubt; see the notes after the results.", "structure": {"cell": {"a": 3.143, "c": 8.374}, "sites": [["V", "2a", 0, 0, 0], ["Cr", "2a", 0, 0, 0.3507], ["Ga", "2a", 0, 0, 0.6781]], "relaxed_in": "r²SCAN", "starting_structure": "a calculated one from the Alexandria database"}, "values": {"band_gap_eV": 0.63, "gap_type": "between opposite spins", "valence_top_at": "zone-boundary point k = (0.5, 0.5, 0.5)", "conduction_bottom_at": "near k = (0.44, 0, 0.67)", "least_direct_gap_eV": 1.62, "least_direct_gap_at": "near k = (0.4, 0.4, 0)"}, "ground_state": {"method": "r²SCAN", "program": "dft", "energy_above_hull_meV_per_atom": 0, "band_gap_eV": 0.24, "magnetic_order": "ferrimagnetic"}, "notes_on_the_results": {"notes": ["The valence top is in the spin of the positive moments, and the conduction bottom in the other.", "The remaining notes are on the crystal's structure and ground state.", "Calculated moments can open a gap as narrow as this crystal's in one that is really a metal, as r²SCAN's do in TaSe₂, though a real gap may also be wider."]}, "run_times": {"this_property": ["HSE06 single point with band energies (3 atoms, 243 k-points, bands at 8 k-points, spin-polarised): 15 s on 16 vCPUs (AMD EPYC).", "HSE06 single point (3 atoms, 243 k-points, spin-polarised): 14 s on 16 vCPUs (AMD EPYC).", "Together these used 7.7 vCPU-minutes."]}}